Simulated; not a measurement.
{"formula": "Cd3IO6", "space_group": "R-3", "property": "electric field gradients and quadrupole couplings", "method": {"name": "r²SCAN", "program": "dft", "known_error": "In our tests on 74 crystals, 83 quadrupole couplings of various elements lay typically 10% from the measured ones, and within 25% four times in five, though small ones can be far off."}, "notes": ["The gradients are for atoms at rest. Vzz is the tensor's principal value of largest size. A coupling is the size of eQVzz/h, for the isotope's tabulated quadrupole moment Q (Stone, IAEA, INDC(NDS)-0833, 2021). A site's number counts its element's sites in the structure's order.", "Spin–orbit coupling is left out, which can move the gradients at and beside I. In our tests it moved some heavy elements' by next to nothing, and Bi's in Bi₂Se₃ by over half.", "The remaining notes are on the crystal's structure and ground state.", "The gap of an oxide of Zn, Cd, In or tetravalent Sn in r²SCAN is often half the real one."], "caution": "Some of these results are doubtful; see the notes after them.", "structure": {"cell": {"a": 9.258, "c": 11.434}, "sites": [["Cd", "18f", 0.0335, 0.2567, 0.2157], ["I", "3a", 0, 0, 0], ["I", "3b", 0, 0, 0.5], ["O", "18f", 0.0188, 0.1829, 0.8837], ["O", "18f", 0.0394, 0.1865, 0.4073]], "relaxed_in": "r²SCAN", "starting_structure": "a calculated one from the Open Quantum Materials Database"}, "values": {"sites": {"Cd": {"Vzz_1e21_V_per_m2": 9.47, "asymmetry": 0.88}, "I1": {"Vzz_1e21_V_per_m2": 6.16, "asymmetry": 0.0, "Vzz_axis": "along c", "isotope": "127I", "quadrupole_coupling_size_MHz": 102, "highest_NQR_line_MHz": 30.7}, "I2": {"Vzz_1e21_V_per_m2": -1.47, "asymmetry": 0.0, "Vzz_axis": "along c", "isotope": "127I", "quadrupole_coupling_size_MHz": 24.4, "highest_NQR_line_MHz": 7.33}, "O1": {"Vzz_1e21_V_per_m2": 7.4, "asymmetry": 0.2, "isotope": "17O", "quadrupole_coupling_size_MHz": 4.58, "highest_NQR_line_MHz": 1.36}, "O2": {"Vzz_1e21_V_per_m2": 14.6, "asymmetry": 0.12, "isotope": "17O", "quadrupole_coupling_size_MHz": 9.02, "highest_NQR_line_MHz": 2.7}}}, "ground_state": {"method": "r²SCAN", "program": "dft", "energy_above_hull_meV_per_atom": 19, "magnetic_order": "none"}, "notes_on_the_results": {"notes": ["By Löwdin's projections, I1's p orbital along the axis of Vzz holds 0.87 electrons, and the two across it 0.93 each on average; I2's p orbital along the axis of Vzz holds 0.84 electrons, and the two across it 0.83 each on average. These counts move charge from anions to cations, so they compare only between sites with like neighbours, and to about 0.03 electron. In our tests an imbalance of under 0.2 electron followed the gradient poorly.", "Where the asymmetry is near 1, Vzz's sign and axis say little.", "The remaining notes are on the crystal's structure and ground state.", "Another structure of this formula, one built by analogy with a form of Cd₃TeO₆, in space group P1, lies 7 meV per atom below the crystal."]}, "run_times": {"this_property": ["r²SCAN single point with electric field gradients (20 atoms, 128 k-points): 31 s on 4 vCPUs (Intel Xeon).", "r²SCAN single point (20 atoms, 128 k-points): 46 s on 4 vCPUs (Intel Xeon).", "Together these used 5.1 vCPU-minutes."]}}